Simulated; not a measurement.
{"formula": "TlCuI2Br6", "space_group": "P-1", "property": "Bader charges", "method": {"name": "r²SCAN+rVV10, with Bader's analysis of the density", "program": "our DFT code", "known_error": "In our tests on over 100 crystals, our DFT code's and VASP's mean charges of an element differed by 0.01 e in the median, and by about 0.3 e at most, in perchlorates, where our DFT code's match a calculation with all the electrons."}, "notes": ["Sites are numbered by element in the order of the structure's list, and are given only where an element's atoms differ by 0.05 e or more.", "A Bader charge is not an oxidation state: in a salt it's usually smaller, and in an alloy it also counts how the atoms share the space.", "Our own script averages the atoms' charges, and gives any maximum of the density on a bond between two like atoms of a non-metal or metalloid to those atoms.", "The values leave out spin–orbit coupling.", "The remaining notes are on the crystal's structure and ground state.", "Without a U, the gap in r²SCAN+rVV10 of a compound with moments on an open d shell can be several times too narrow.", "r²SCAN+rVV10 can choose the wrong magnetic order, or give one to a crystal that really has none."], "structure": {"cell": {"a": 6.19, "b": 7.364, "c": 8.263, "alpha": 104.22, "beta": 114.19, "gamma": 101.53}, "sites": [["Tl", "1a", 0, 0, 0], ["Cu", "1g", 0, 0.5, 0.5], ["I", "2i", 0.3233, 0.7375, 0.1698], ["Br", "2i", 0.1128, 0.775, 0.403], ["Br", "2i", 0.1993, 0.3036, 0.3712], ["Br", "2i", 0.4901, 0.7269, 0.914]], "relaxed_in": "r²SCAN+rVV10", "starting_structure": "a calculated one from the Alexandria database"}, "values": {"mean_charges_e": {"Tl": 0.81, "Cu": 0.8, "I": 0.29, "Br": -0.37}, "charges_of_unlike_sites_e": {"Br1": -0.31, "Br2": -0.42, "Br3": -0.37}, "mean_basin_volumes_Å3": {"Tl": 25.5, "Cu": 13.0, "I": 37.1, "Br": 33.4}}, "ground_state": {"method": "r²SCAN+rVV10", "program": "our DFT code", "energy_above_hull_meV_per_atom": 73, "magnetic_order": "antiferromagnetic"}, "run_times": {"this_property": ["Our DFT code, r²SCAN+rVV10 single point with Bader charges (20 atoms, 144 k-points, spin-polarised): 2.4 min on 16 vCPUs (Intel Xeon)."]}}